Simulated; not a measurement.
{"material": "amorphous SiO₂/largely crystalline HfO₂ with an oxide layer of 75% Tb and 25% P", "family": "dipole layers between amorphous silica and largely crystalline hafnia", "design": {"dopant": "Tb", "codopant": "P", "share": 25}, "added_cations_1e14_per_cm2": {"P": 1.81, "Tb": 5.44}, "method": "Learned potentials made this structure. NEP89 quenched the two films, and PET-MAD relaxed them, and then, with every mass set to 25 u, melted the middle of the stack at 5000 K, held it at 3200 K for 4.5 ps, cooled it to 1400 K in 9 ps and then to 100 K, and relaxed it. r²SCAN in our DFT code at 500 eV (PAW, Γ point, dipole correction) then relaxed it for up to 12 steps, towards 0.12 eV/Å. Atoms tagged 0 stayed where the potentials put them, and those tagged 2 moved as one body. The undoped stacks' and crystalline oxides' values were calculated beforehand in our DFT code, with the same PAW files. A threshold shift is the vacuum step of a blank, which is the same stack with a layer of HfO₂, less this stack's. The learned potential is poor for open 4f shells, so it melted Y in place of Tb, and only the DFT relaxation tells the two apart. There Tb is trivalent, with its 4f electrons held in the core, so their levels are left out of the gap. In trials with P alone, no chain of bonds joined the silica to the hafnia in 3 of 16 cells. The shift of such a cell is that of two separate faces with the oxide between them, and not of a bonded gate stack.", "check_against_measurements": "This method missed its check: for six elements, differences between mean shifts were 0.32 V off, where 0.25 was allowed and predicting no change gives 0.44. That supports a large change's direction, and not its size. The other quantities are unchecked. No measured shift was compared for P. No measured shift was compared for Tb.", "limits": "There is no silicon channel, gate metal or fixed charge, and the layer was put at the interface by hand. The potentials have no explicit long-range electrostatics. PET-MAD's energies favour large dipoles more than r²SCAN's do, so it probably exaggerates differences between layers. The slab's free faces can set its gap. The melt's height is fixed by an assumed volume for each oxide, which the added thickness mostly repeats.", "note": "This is one small glass. Its step scatters from glass to glass by 0.6 to 1.2 V, depending on the layer, so only the mean of many is a prediction. A state's shares are as our DFT code divides it among the atoms, and another division would give other shares.", "caution": "Some of these results are doubtful; see the notes after them.", "zero_of_the_shifts": "The blank only adds HfO₂ to HfO₂, which should shift nothing, yet its vacuum step lies 0.26 ± 0.05 V from that of the stack with no layer, for an unknown cause. So the zero of these shifts is unsure by about that much, and those from the blank were mostly more negative than the measured ones.", "threshold_shift_of_all_cells_V": {"mean": -0.314, "standard_error": 0.079, "cells": 126, "mean_from_the_stack_with_no_layer": -0.048}, "r2SCAN": {"vacuum_step_hafnia_less_silica_eV": -2.124, "slab_gap_eV": 3.477, "highest_filled_state_shares": {"O": 0.94, "Si": 0.01, "Hf": 0.01, "P": 0.0, "Tb": 0.04}, "lowest_empty_state_shares": {"O": 0.4, "Si": 0.0, "Hf": 0.6, "P": 0.0, "Tb": 0.0}, "threshold_shift_V": 0.828, "largest_force_left_eV_per_angstrom": 2.049, "dopants": {"P": {"effective_coordination_number": 3.93, "oxygen_bond_angstrom": 1.542, "share_of_its_oxygens_on_Si": 0.12, "share_of_its_oxygens_on_Hf": 0.5}, "Tb": {"effective_coordination_number": 4.87, "oxygen_bond_angstrom": 2.239, "share_of_its_oxygens_on_Si": 0.4, "share_of_its_oxygens_on_Hf": 0.44}}, "Si_O_Si_bridges": 43, "oxygens_on_one_Si": 10, "O_O_bonds": 0}, "structure_from_the_learned_potentials": {"cell_angstrom": [10.5, 10.5, 30.0], "elements": "O O Si O O O O Si O O O Si O O O Si O Si Si O O O O O O O Si O Si Si O O O Si O O Si O Si O Si O O O O Si O O Si O Si O O O O Si O O Si O O Si Si O O Si Si O Si Si O O O O Hf O O O O O O O O O Hf Hf O Hf Hf O O Hf O Hf O O O Hf O Hf Hf O O O O O O Hf Hf O O O Hf Hf O O Hf O Hf O O Hf O O O Hf O O O O Hf Hf O Hf O O O Hf O O O O Hf Hf O P Tb P O O O O Tb O Tb O O Tb O O O Tb O Tb O O", "tags": "1000100110000110010010110010011010101111100110011111001110000100111100112212111222122212111221121121212122212211121212112222122111122211211121211111111111111111111111", "positions_angstrom": [[6.443, 9.07, 10.131], [10.329, 9.98, 5.698], [3.38, 1.358, 6.401], [6.757, 5.049, 8.595], [0.587, 9.836, 10.351], [6.169, 8.656, 5.898], [4.841, 9.188, 8.08], [4.205, 8.718, 12.401], [5.59, 4.422, 12.967], [3.032, 5.545, 5.473], [8.821, 7.913, 5.774], [7.364, 7.682, 6.441], [7.902, 3.769, 6.626], [8.608, 7.729, 10.619], [3.109, 2.236, 10.683], [0.332, 0.782, 6.516], [10.494, 8.426, 7.806], [4.108, 2.078, 9.454], [10.331, 9.633, 8.895], [9.469, 2.91, 8.622], [2.901, 8.969, 13.349], [4.723, 3.605, 9.222], [5.518, 5.709, 10.732], [5.119, 0.807, 9.771], [10.488, 4.592, 6.918], [1.016, 7.548, 5.507], [10.288, 3.427, 9.887], [3.54, 8.05, 6.135], [9.413, 3.357, 7.061], [5.642, 6.0, 12.335], [5.877, 0.444, 15.323], [0.295, 0.471, 8.12], [0.263, 2.071, 10.666], [10.304, 8.426, 6.176], [4.446, 7.098, 12.604], [1.853, 0.997, 6.081], [0.322, 0.383, 13.743], [8.52, 1.608, 15.905], [0.37, 0.612, 11.323], [0.503, 3.954, 13.092], [9.58, 4.521, 12.491], [9.912, 2.078, 6.194], [6.963, 6.157, 6.138], [6.742, 3.388, 10.89], [0.964, 4.442, 9.388], [3.625, 4.202, 6.239], [1.872, 6.428, 7.638], [5.342, 9.765, 12.941], [7.814, 8.516, 9.482], [3.992, 9.086, 10.802], [5.965, 4.418, 9.867], [9.723, 0.25, 12.49], [3.558, 1.579, 8.008], [3.666, 2.724, 5.549], [9.445, 4.326, 10.895], [5.034, 9.688, 9.653], [2.734, 9.407, 15.997], [4.324, 0.111, 5.934], [2.386, 6.914, 6.155], [5.187, 4.408, 6.606], [7.48, 7.823, 8.041], [2.051, 8.65, 14.714], [4.714, 9.126, 6.479], [2.556, 3.998, 7.462], [0.582, 9.426, 14.362], [6.371, 0.24, 13.774], [6.758, 3.283, 12.535], [1.464, 0.831, 12.589], [6.7, 4.818, 6.984], [1.29, 4.928, 7.874], [1.716, 7.13, 15.011], [8.75, 9.822, 9.15], [6.402, 5.756, 24.463], [1.152, 8.51, 22.702], [6.429, 3.34, 19.352], [1.144, 5.783, 22.511], [6.589, 8.322, 17.084], [10.101, 1.901, 20.29], [8.136, 7.498, 19.028], [4.656, 8.512, 22.69], [4.655, 0.537, 22.506], [6.403, 0.506, 24.458], [9.996, 7.11, 20.599], [2.9, 5.758, 24.457], [9.905, 9.63, 23.0], [8.15, 1.793, 24.095], [2.919, 4.675, 20.844], [8.151, 7.042, 24.092], [8.177, 0.812, 20.372], [4.86, 2.248, 18.755], [4.63, 9.821, 18.819], [4.652, 1.795, 24.089], [4.651, 3.261, 22.7], [4.546, 0.74, 20.328], [6.502, 4.662, 20.871], [9.902, 8.195, 24.527], [6.101, 7.181, 20.286], [9.828, 3.417, 18.994], [6.4, 8.198, 24.514], [6.387, 8.796, 19.106], [4.652, 7.047, 24.084], [9.947, 3.749, 15.767], [6.4, 2.948, 24.524], [8.251, 4.929, 18.649], [1.148, 3.258, 22.699], [9.899, 5.753, 24.463], [8.158, 8.507, 22.702], [9.984, 8.552, 18.977], [9.897, 4.377, 22.992], [9.899, 2.946, 24.52], [6.367, 1.899, 20.732], [9.816, 4.598, 20.764], [8.231, 6.039, 20.432], [2.899, 4.378, 22.992], [0.283, 1.493, 14.934], [2.905, 8.197, 24.514], [1.198, 5.957, 20.233], [9.905, 0.505, 24.472], [1.196, 0.552, 20.406], [7.928, 10.147, 18.742], [2.9, 2.947, 24.52], [2.905, 9.63, 22.989], [8.158, 0.532, 22.514], [4.653, 5.782, 22.507], [0.94, 7.196, 18.544], [1.15, 1.794, 24.092], [2.906, 0.506, 24.456], [2.575, 1.947, 17.268], [6.419, 9.919, 20.843], [8.055, 2.337, 18.898], [7.858, 6.752, 17.069], [6.402, 4.379, 22.994], [8.148, 3.254, 22.7], [1.149, 7.044, 24.091], [9.813, 9.883, 20.784], [8.232, 3.766, 13.068], [8.149, 5.782, 22.511], [4.46, 6.06, 20.525], [4.863, 4.865, 18.845], [2.719, 1.882, 20.096], [1.148, 0.535, 22.511], [8.836, 6.468, 15.478], [6.409, 9.63, 22.989], [2.991, 3.234, 18.524], [7.723, 9.816, 13.998], [4.689, 5.512, 17.352], [3.768, 0.945, 15.821], [9.873, 2.263, 16.039], [6.5, 1.739, 13.04], [3.378, 2.1, 14.203], [9.294, 8.522, 17.073], [6.946, 6.703, 12.875], [2.47, 2.886, 12.588], [9.724, 6.078, 12.944], [7.85, 10.038, 16.304], [2.914, 7.194, 20.183], [2.926, 9.982, 20.907], [8.544, 7.948, 12.741], [10.402, 2.075, 17.467], [6.1, 5.524, 16.779], [4.144, 6.896, 17.629], [0.193, 5.638, 14.898], [1.182, 4.353, 18.83], [2.738, 8.535, 18.211], [1.056, 9.894, 18.787], [3.698, 4.507, 16.796]]}, "structure_after_r2SCAN": {"cell_angstrom": [10.5, 10.5, 30.0], "elements": "O O Si O O O O Si O O O Si O O O Si O Si Si O O O O O O O Si O Si Si O O O Si O O Si O Si O Si O O O O Si O O Si O Si O O O O Si O O Si O O Si Si O O Si Si O Si Si O O O O Hf O O O O O O O O O Hf Hf O Hf Hf O O Hf O Hf O O O Hf O Hf Hf O O O O O O Hf Hf O O O Hf Hf O O Hf O Hf O O Hf O O O Hf O O O O Hf Hf O Hf O O O Hf O O O O Hf Hf O P Tb P O O O O Tb O Tb O O Tb O O O Tb O Tb O O", "tags": "1000100110000110010010110010011010101111100110011111001110000100111100112212111222122212111221121121212122212211121212112222122111122211211121211111111111111111111111", "positions_angstrom": [[6.411, 9.064, 10.144], [10.329, 9.98, 5.698], [3.38, 1.358, 6.401], [6.757, 5.049, 8.595], [0.651, 9.809, 10.308], [6.169, 8.656, 5.898], [4.841, 9.188, 8.08], [3.937, 8.588, 12.204], [5.531, 4.391, 12.911], [3.032, 5.545, 5.473], [8.821, 7.913, 5.774], [7.364, 7.682, 6.441], [7.902, 3.769, 6.626], [8.507, 7.592, 10.596], [3.096, 2.259, 10.687], [0.332, 0.782, 6.516], [10.494, 8.426, 7.806], [4.092, 2.075, 9.462], [10.331, 9.633, 8.895], [9.469, 2.91, 8.622], [2.47, 8.621, 12.967], [4.723, 3.605, 9.222], [5.597, 5.739, 10.733], [5.053, 0.768, 9.813], [10.488, 4.592, 6.918], [1.016, 7.548, 5.507], [10.29, 3.451, 9.888], [3.54, 8.05, 6.135], [9.413, 3.357, 7.061], [5.634, 5.981, 12.344], [5.561, 0.351, 15.054], [0.295, 0.471, 8.12], [0.377, 2.094, 10.591], [10.304, 8.426, 6.176], [4.4, 7.045, 12.556], [1.853, 0.997, 6.081], [0.041, 0.258, 13.502], [8.206, 1.306, 15.341], [0.342, 0.62, 11.2], [0.37, 3.78, 13.368], [9.536, 4.435, 12.635], [9.912, 2.078, 6.194], [6.963, 6.157, 6.138], [6.766, 3.396, 10.84], [0.933, 4.494, 9.389], [3.625, 4.202, 6.239], [1.872, 6.428, 7.638], [4.835, 9.835, 12.754], [7.775, 8.486, 9.493], [3.858, 8.909, 10.594], [5.965, 4.427, 9.854], [9.531, 0.334, 12.205], [3.558, 1.579, 8.008], [3.666, 2.724, 5.549], [9.518, 4.259, 11.027], [4.991, 9.652, 9.637], [2.292, 9.511, 15.534], [4.324, 0.111, 5.934], [2.386, 6.914, 6.155], [5.187, 4.408, 6.606], [7.48, 7.823, 8.041], [1.655, 8.582, 14.372], [4.714, 9.126, 6.479], [2.556, 3.998, 7.462], [0.128, 9.195, 13.94], [6.011, 0.206, 13.484], [6.681, 3.246, 12.472], [1.343, 0.712, 12.55], [6.7, 4.818, 6.984], [1.29, 4.928, 7.874], [1.392, 7.186, 15.124], [8.763, 9.776, 9.238], [5.609, 5.433, 23.764], [0.359, 8.187, 22.003], [5.683, 2.96, 18.636], [0.35, 5.459, 21.812], [5.948, 8.039, 16.384], [9.27, 1.586, 19.75], [7.35, 7.082, 18.326], [3.863, 8.189, 21.992], [3.861, 0.214, 21.806], [5.609, 0.183, 23.759], [9.186, 6.765, 19.945], [2.106, 5.434, 23.758], [9.112, 9.307, 22.301], [7.357, 1.47, 23.396], [2.209, 4.332, 20.123], [7.358, 6.719, 23.394], [7.415, 0.465, 19.713], [4.118, 1.852, 17.947], [3.843, 9.477, 18.105], [3.859, 1.472, 23.39], [3.858, 2.937, 22.001], [3.782, 0.331, 19.634], [5.692, 4.281, 20.174], [9.109, 7.872, 23.828], [5.429, 6.827, 19.755], [9.046, 3.068, 18.33], [5.607, 7.874, 23.815], [5.572, 8.373, 18.373], [3.858, 6.724, 23.385], [9.632, 3.294, 16.104], [5.606, 2.624, 23.825], [7.34, 4.511, 18.003], [0.355, 2.935, 22.0], [9.106, 5.43, 23.764], [7.365, 8.184, 22.003], [9.204, 8.153, 18.359], [9.104, 4.054, 22.294], [9.105, 2.622, 23.821], [5.575, 1.556, 20.023], [8.994, 4.253, 20.072], [7.379, 5.669, 19.758], [2.105, 4.055, 22.294], [0.059, 1.252, 14.774], [2.112, 7.873, 23.815], [0.399, 5.64, 19.597], [9.112, 0.181, 23.772], [0.378, 0.231, 19.682], [7.219, 9.688, 18.171], [2.106, 2.623, 23.82], [2.112, 9.306, 22.29], [7.364, 0.208, 21.816], [3.86, 5.459, 21.808], [0.141, 6.743, 17.852], [0.357, 1.47, 23.392], [2.113, 0.182, 23.757], [1.816, 2.158, 16.507], [5.574, 9.565, 20.131], [7.299, 1.931, 18.193], [7.137, 6.349, 16.434], [5.609, 4.055, 22.295], [7.355, 2.93, 22.001], [0.356, 6.721, 23.392], [9.047, 9.541, 20.115], [8.136, 3.685, 13.092], [7.356, 5.458, 21.812], [3.701, 5.791, 19.804], [4.088, 4.451, 18.131], [1.94, 1.524, 19.351], [0.354, 0.212, 21.812], [8.608, 5.587, 15.479], [5.615, 9.306, 22.29], [2.217, 3.069, 18.064], [7.322, 9.691, 13.568], [3.953, 5.363, 16.792], [3.511, 0.881, 15.837], [9.546, 1.771, 15.867], [6.299, 1.706, 12.846], [3.446, 2.006, 14.108], [8.635, 8.08, 16.418], [6.899, 6.656, 13.029], [2.377, 2.806, 12.618], [9.759, 5.977, 13.113], [7.363, 9.782, 15.857], [2.1, 6.861, 19.531], [2.139, 9.678, 20.226], [8.577, 7.86, 12.685], [9.796, 1.244, 17.307], [5.263, 5.249, 16.048], [3.819, 6.734, 17.482], [0.184, 5.286, 15.19], [0.388, 4.045, 18.264], [1.917, 8.114, 17.378], [0.319, 9.42, 18.179], [2.659, 4.807, 16.239]]}, "notes_on_the_results": {"known_limit": "Where our DFT code holds a lanthanide's 4f shell in the core, it uses pslibrary's PAW files with an added f projector. That projector was set by agreement with VASP, so a repeat in VASP isn't wholly independent. "}, "run_times": ["melt and quench of 2 cells with the learned potential PET-MAD, 64 runs (166 atoms): 2,420 to 5,360 s each on 4 vCPUs (AMD EPYC, Intel Xeon).", "r²SCAN relaxation in our DFT code, 128 runs (166 atoms): 146 to 1,028 s each on 16 vCPUs (AMD EPYC, Intel Xeon).", "HSE06 single point in our DFT code, 4 runs (166 atoms): 544 to 955 s each on 16 vCPUs (AMD EPYC, Intel Xeon)."]}